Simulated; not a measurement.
{"material": "amorphous SiO₂/largely crystalline HfO₂ with an oxide layer of 50% Rb and 50% Ta", "family": "dipole layers between amorphous silica and largely crystalline hafnia", "design": {"dopant": "Rb", "codopant": "Ta", "share": 50}, "added_cations_1e14_per_cm2": {"Rb": 3.63, "Ta": 3.63}, "method": "Learned potentials made this structure. NEP89 quenched the two films, and PET-MAD relaxed them, and then, with every mass set to 25 u, melted the middle of the stack at 5000 K, held it at 3200 K for 4.5 ps, cooled it to 1400 K in 9 ps and then to 100 K, and relaxed it. r²SCAN at 500 eV (PAW, Γ point, dipole correction) then relaxed it for up to 12 steps, towards 0.12 eV/Å. Atoms tagged 0 stayed where the potentials put them, and those tagged 2 moved as one body. The undoped stacks' and crystalline oxides' values were calculated beforehand in the DFT code, with the same PAW files. A threshold shift is the vacuum step of a blank, which is the same stack with a layer of HfO₂, less this stack's.", "check_against_measurements": "This method missed its check: for six elements, differences between mean shifts were 0.32 V off, where 0.25 was allowed and predicting no change gives 0.44. That supports a large change's direction, and not its size. The other quantities are unchecked. No measured shift was compared for Rb.", "limits": "There is no silicon channel, gate metal or fixed charge, and the layer was put at the interface by hand. The potentials have no explicit long-range electrostatics. PET-MAD's energies favour large dipoles more than r²SCAN's do, so it probably exaggerates differences between layers. The slab's free faces can set its gap. The melt's height is fixed by an assumed volume for each oxide, which the added thickness mostly repeats.", "note": "This is one small glass. Its step scatters from glass to glass by 0.6 to 1.2 V, depending on the layer, so only the mean of many is a prediction. A state's shares are as the DFT code divides it among the atoms, and another division would give other shares.", "zero_of_the_shifts": "The blank only adds HfO₂ to HfO₂, which should shift nothing, yet its vacuum step lies 0.26 ± 0.05 V from that of the stack with no layer, for an unknown cause. So the zero of these shifts is unsure by about that much, and those from the blank were mostly more negative than the measured ones.", "threshold_shift_of_all_cells_V": {"mean": -1.18, "standard_error": 0.084, "cells": 128, "mean_from_the_stack_with_no_layer": -0.916}, "r2SCAN": {"vacuum_step_hafnia_less_silica_eV": 0.582, "slab_gap_eV": 2.707, "highest_filled_state_shares": {"O": 0.92, "Si": 0.0, "Hf": 0.06, "Rb": 0.01, "Ta": 0.0}, "lowest_empty_state_shares": {"O": 0.61, "Si": 0.35, "Hf": 0.0, "Rb": 0.03, "Ta": 0.0}, "threshold_shift_V": -2.005, "largest_force_left_eV_per_angstrom": 0.094, "dopants": {"Rb": {"effective_coordination_number": 4.67, "oxygen_bond_angstrom": 2.911, "share_of_its_oxygens_on_Si": 0.22, "share_of_its_oxygens_on_Hf": 0.44}, "Ta": {"effective_coordination_number": 4.79, "oxygen_bond_angstrom": 1.949, "share_of_its_oxygens_on_Si": 0.0, "share_of_its_oxygens_on_Hf": 0.65}}, "Si_O_Si_bridges": 48, "oxygens_on_one_Si": 0, "O_O_bonds": 0}, "structure_from_the_learned_potentials": {"cell_angstrom": [10.5, 10.5, 30.0], "elements": "O O Si O O O O O O Si Si O Si Si Si O O O Si O O O Si O O O Si Si O O Si O O O Si O Si O O Si O O O O O Si O Si O Si Si O O Si Si Si O O O O O Si O O O O Si Si O O O O Hf Hf O Hf O O Hf O Hf O O Hf Hf O Hf O Hf O O O O O O Hf O O O O O Hf O Hf O O Hf Hf O O Hf O O O O O O O O O Hf O O O O Hf O O Hf Hf Hf O O Hf O Hf Hf O O O O O Hf O Rb O O Ta Ta O O Rb O Ta O O Ta O Rb O O Rb O O", "tags": "10000100011111010100010000011110100100011101110110011100100100010010101011121212111122212122221111112211112121212221212212112212111122222222112211111111111111111111", "positions_angstrom": [[5.26, 4.508, 10.344], [2.27, 1.735, 8.555], [4.449, 5.534, 6.357], [8.019, 7.15, 5.365], [8.524, 3.012, 6.589], [9.96, 5.328, 10.532], [5.318, 6.712, 5.616], [0.569, 9.319, 8.805], [6.514, 10.289, 7.855], [3.016, 0.792, 9.675], [2.065, 7.894, 11.934], [5.799, 8.434, 9.839], [0.114, 2.712, 12.654], [2.081, 0.418, 12.488], [6.81, 8.898, 8.672], [8.938, 2.75, 13.115], [5.598, 1.404, 5.992], [8.321, 9.066, 9.32], [6.651, 0.181, 6.257], [6.735, 7.722, 7.562], [9.37, 0.597, 8.008], [3.104, 9.045, 17.27], [8.494, 4.187, 7.702], [1.124, 5.967, 8.48], [9.398, 8.479, 7.056], [2.342, 7.92, 7.334], [1.857, 1.486, 6.967], [9.504, 3.773, 10.302], [4.489, 1.052, 10.406], [3.173, 8.486, 20.372], [7.455, 2.95, 12.278], [7.057, 4.287, 8.402], [3.881, 4.713, 12.616], [2.818, 5.676, 6.263], [5.484, 4.293, 8.747], [1.184, 3.926, 12.998], [4.62, 2.615, 6.49], [8.17, 0.663, 5.82], [8.886, 5.684, 7.286], [5.142, 8.184, 11.28], [1.723, 9.317, 12.668], [5.603, 6.711, 11.914], [1.88, 10.378, 6.735], [3.533, 8.089, 11.262], [0.002, 2.75, 11.04], [0.895, 5.984, 10.08], [4.791, 5.529, 7.952], [2.269, 5.021, 12.424], [5.53, 9.59, 12.09], [1.972, 9.331, 7.968], [1.638, 6.504, 7.014], [8.006, 3.366, 10.809], [0.855, 1.325, 13.121], [5.313, 5.061, 11.873], [9.27, 1.555, 6.685], [6.573, 7.714, 5.943], [1.015, 7.474, 10.758], [0.367, 1.914, 6.408], [4.869, 4.063, 5.757], [6.377, 1.644, 12.279], [4.868, 2.918, 8.091], [9.285, 6.987, 6.403], [3.149, 9.836, 8.96], [6.496, 4.236, 12.697], [9.59, 3.572, 8.73], [6.321, 9.27, 5.47], [5.049, 0.678, 11.91], [9.541, 9.507, 8.312], [1.983, 0.729, 10.908], [3.066, 2.214, 6.17], [2.054, 5.088, 10.801], [0.346, 6.641, 6.012], [6.729, 1.779, 19.003], [10.233, 1.663, 18.672], [1.588, 0.275, 18.713], [3.124, 0.705, 23.098], [6.675, 0.473, 20.986], [8.373, 9.797, 22.619], [4.862, 4.816, 20.494], [6.622, 7.392, 24.633], [1.613, 4.444, 17.179], [5.064, 8.567, 18.717], [1.222, 5.304, 19.001], [4.95, 9.758, 20.426], [10.123, 5.953, 23.109], [3.119, 4.579, 24.583], [8.377, 3.288, 24.206], [1.638, 8.163, 15.386], [4.875, 8.54, 24.204], [3.082, 5.742, 21.042], [1.375, 7.069, 22.817], [4.872, 1.824, 22.813], [4.874, 7.071, 22.815], [3.121, 9.829, 24.566], [6.65, 5.78, 21.034], [8.456, 9.56, 20.479], [10.231, 8.268, 20.78], [8.703, 8.219, 18.889], [8.677, 2.675, 19.529], [10.105, 0.373, 20.739], [10.122, 7.391, 24.632], [3.124, 5.952, 23.11], [1.267, 8.088, 18.738], [1.617, 4.324, 20.626], [2.926, 2.977, 17.605], [1.116, 2.545, 19.893], [6.622, 5.955, 23.106], [1.349, 9.506, 20.431], [10.127, 2.138, 24.626], [4.833, 0.833, 19.041], [8.374, 8.543, 24.204], [6.57, 2.472, 17.304], [8.378, 4.547, 22.626], [1.378, 1.823, 22.807], [1.369, 9.794, 22.619], [7.525, 10.219, 15.654], [6.626, 9.835, 24.576], [10.092, 5.391, 20.91], [4.879, 9.796, 22.62], [10.128, 4.581, 24.584], [8.161, 4.402, 20.49], [3.123, 2.135, 24.633], [0.114, 3.062, 17.354], [7.058, 7.87, 17.062], [4.869, 4.545, 22.627], [4.873, 3.288, 24.208], [7.88, 0.067, 18.668], [6.624, 4.582, 24.578], [10.16, 6.756, 19.203], [3.002, 1.75, 19.189], [6.702, 7.235, 18.96], [9.636, 6.672, 14.107], [8.372, 7.072, 22.815], [10.125, 0.704, 23.1], [6.623, 2.141, 24.629], [1.374, 8.538, 24.204], [6.623, 0.706, 23.101], [3.126, 7.389, 24.635], [10.123, 9.833, 24.574], [8.375, 1.823, 22.813], [2.938, 6.225, 17.339], [3.082, 0.456, 20.974], [1.376, 3.287, 24.205], [1.374, 4.543, 22.624], [8.191, 4.33, 16.243], [9.88, 8.585, 16.146], [6.691, 8.465, 20.584], [1.225, 9.608, 16.732], [8.317, 9.377, 17.013], [1.395, 5.155, 15.335], [10.029, 0.073, 17.41], [9.021, 9.34, 13.458], [8.246, 5.69, 18.988], [0.336, 6.769, 15.44], [3.676, 0.776, 12.88], [10.258, 6.154, 17.166], [3.3, 7.634, 18.502], [6.323, 3.418, 20.19], [4.508, 7.546, 15.256], [3.462, 3.33, 20.371], [2.1, 6.589, 12.938], [4.638, 1.132, 15.931], [1.748, 0.394, 15.669], [4.969, 6.093, 18.961]]}, "structure_after_r2SCAN": {"cell_angstrom": [10.5, 10.5, 30.0], "elements": "O O Si O O O O O O Si Si O Si Si Si O O O Si O O O Si O O O Si Si O O Si O O O Si O Si O O Si O O O O O Si O Si O Si Si O O Si Si Si O O O O O Si O O O O Si Si O O O O Hf Hf O Hf O O Hf O Hf O O Hf Hf O Hf O Hf O O O O O O Hf O O O O O Hf O Hf O O Hf Hf O O Hf O O O O O O O O O Hf O O O O Hf O O Hf Hf Hf O O Hf O Hf Hf O O O O O Hf O Rb O O Ta Ta O O Rb O Ta O O Ta O Rb O O Rb O O", "tags": "10000100011111010100010000011110100100011101110110011100100100010010101011121212111122212122221111112211112121212221212212112212111122222222112211111111111111111111", "positions_angstrom": [[5.248, 4.507, 10.334], [2.27, 1.735, 8.555], [4.449, 5.534, 6.357], [8.019, 7.15, 5.365], [8.524, 3.012, 6.589], [9.945, 5.363, 10.502], [5.318, 6.712, 5.616], [0.569, 9.319, 8.805], [6.514, 10.289, 7.855], [3.018, 0.794, 9.687], [2.075, 7.938, 11.923], [5.798, 8.436, 9.825], [0.115, 2.755, 12.669], [2.101, 0.455, 12.515], [6.81, 8.898, 8.672], [8.941, 2.798, 13.098], [5.598, 1.404, 5.992], [8.321, 9.063, 9.307], [6.651, 0.181, 6.257], [6.735, 7.722, 7.562], [9.37, 0.597, 8.008], [3.587, 9.138, 17.252], [8.494, 4.187, 7.702], [1.124, 5.967, 8.48], [9.398, 8.479, 7.056], [2.342, 7.92, 7.334], [1.857, 1.486, 6.967], [9.508, 3.797, 10.307], [4.499, 1.061, 10.383], [3.683, 8.647, 20.42], [7.458, 2.984, 12.273], [7.057, 4.287, 8.402], [3.876, 4.715, 12.608], [2.818, 5.676, 6.263], [5.484, 4.293, 8.747], [1.147, 3.991, 13.035], [4.62, 2.615, 6.49], [8.17, 0.663, 5.82], [8.886, 5.684, 7.286], [5.133, 8.212, 11.272], [1.709, 9.354, 12.65], [5.573, 6.726, 11.885], [1.88, 10.378, 6.735], [3.528, 8.156, 11.229], [0.021, 2.797, 11.049], [0.9, 5.998, 10.093], [4.791, 5.529, 7.952], [2.265, 5.055, 12.466], [5.545, 9.618, 12.057], [1.972, 9.331, 7.968], [1.638, 6.504, 7.014], [8.009, 3.391, 10.8], [0.87, 1.371, 13.117], [5.296, 5.074, 11.863], [9.27, 1.555, 6.685], [6.573, 7.714, 5.943], [1.025, 7.495, 10.748], [0.367, 1.914, 6.408], [4.869, 4.063, 5.757], [6.378, 1.681, 12.252], [4.868, 2.918, 8.091], [9.285, 6.987, 6.403], [3.149, 9.836, 8.96], [6.496, 4.272, 12.672], [9.59, 3.572, 8.73], [6.321, 9.27, 5.47], [5.056, 0.706, 11.897], [9.541, 9.507, 8.312], [1.992, 0.747, 10.918], [3.066, 2.214, 6.17], [2.034, 5.097, 10.832], [0.346, 6.641, 6.012], [7.228, 1.964, 19.089], [10.706, 1.79, 18.769], [2.118, 0.407, 18.741], [3.617, 0.877, 23.158], [7.171, 0.653, 21.033], [8.867, 9.968, 22.679], [5.348, 5.003, 20.564], [7.116, 7.563, 24.692], [2.062, 4.56, 17.244], [5.561, 8.767, 18.77], [1.662, 5.408, 19.07], [5.445, 9.94, 20.49], [10.617, 6.124, 23.169], [3.613, 4.75, 24.642], [8.87, 3.46, 24.265], [2.088, 8.242, 15.368], [5.368, 8.711, 24.263], [3.559, 5.911, 21.084], [1.868, 7.24, 22.876], [5.366, 1.995, 22.872], [5.367, 7.242, 22.874], [3.615, 10.0, 24.626], [7.139, 5.971, 21.08], [8.964, 9.727, 20.56], [10.737, 8.431, 20.854], [9.21, 8.402, 18.963], [9.173, 2.861, 19.612], [10.616, 0.538, 20.762], [10.615, 7.562, 24.692], [3.617, 6.123, 23.169], [1.78, 8.224, 18.815], [2.112, 4.466, 20.694], [3.389, 3.117, 17.636], [1.614, 2.68, 19.948], [7.116, 6.127, 23.166], [1.859, 9.667, 20.491], [10.621, 2.31, 24.685], [5.333, 1.008, 19.108], [8.867, 8.714, 24.264], [7.046, 2.587, 17.364], [8.872, 4.719, 22.686], [1.871, 1.994, 22.867], [1.862, 9.966, 22.678], [8.042, 10.388, 15.747], [7.119, 10.006, 24.635], [10.578, 5.578, 20.982], [5.372, 9.967, 22.68], [10.622, 4.752, 24.643], [8.652, 4.59, 20.555], [3.617, 2.307, 24.692], [0.559, 3.202, 17.436], [7.58, 8.055, 17.14], [5.362, 4.716, 22.686], [5.366, 3.459, 24.267], [8.464, 0.288, 18.742], [7.117, 4.753, 24.637], [10.662, 6.91, 19.293], [3.494, 1.918, 19.24], [7.198, 7.424, 19.031], [10.018, 6.698, 14.224], [8.866, 7.243, 22.874], [10.619, 0.875, 23.159], [7.117, 2.313, 24.688], [1.867, 8.71, 24.263], [7.117, 0.877, 23.16], [3.619, 7.56, 24.695], [10.616, 10.004, 24.634], [8.868, 1.994, 22.872], [3.389, 6.338, 17.464], [3.571, 0.619, 21.02], [1.87, 3.459, 24.265], [1.867, 4.715, 22.684], [8.671, 4.454, 16.388], [10.384, 8.711, 16.21], [7.191, 8.653, 20.64], [1.726, 9.726, 16.724], [8.846, 9.557, 17.108], [1.922, 5.287, 15.36], [10.573, 0.223, 17.433], [9.229, 9.271, 13.557], [8.753, 5.873, 19.048], [0.778, 6.864, 15.502], [3.698, 0.807, 12.855], [10.762, 6.262, 17.224], [3.813, 7.79, 18.568], [6.811, 3.624, 20.213], [4.592, 7.131, 15.198], [3.962, 3.51, 20.392], [2.153, 6.641, 12.918], [5.234, 0.924, 16.117], [2.209, 0.458, 15.578], [5.449, 6.301, 19.026]]}, "run_times": ["melt and quench of 2 cells with the learned potential PET-MAD, 64 runs (164 atoms): 2,657 to 6,683 s each on 4 vCPUs (AMD EPYC, Intel Xeon).", "r²SCAN relaxation, 128 runs (164 atoms): 102 to 1,099 s each on 16 vCPUs (AMD EPYC, Intel Xeon).", "HSE06 single point, 4 runs (164 atoms): 450 to 1,037 s each on 16 vCPUs (AMD EPYC, Intel Xeon)."]}